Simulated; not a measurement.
{"formula": "Na2MnCl4", "space_group": "Pbam", "property": "refractive index and optical absorption", "method": {"name": "r²SCAN+U by independent particles, moved to HSE06's gap, without excitons, local fields, phonons or spin–orbit coupling", "program": "dft", "known_error": "We have no test on magnets, and in our tests on 54 other crystals with direct gaps over 1.2 eV, it missed the refractive index measured below the gap by 3% on average."}, "notes": ["In a magnet one shift for all transitions is crude, and those within an ion's own shell, which colour many such crystals, are missing.", "The onsets share the error of HSE06's gap. We have no test on such salts of divalent manganese, and in our tests on ten ionic halides without moments, to which it gave 4 to 6 eV, HSE06 was 1.1 to 2.6 eV narrower than the measured band gap.", "Coordinates of k are in the reciprocal axes of the conventional cell.", "The remaining notes are on the crystal's structure and ground state.", "A real form can lie above another if it is made at high pressure or temperature. DFT can also misrank two forms, as r²SCAN puts rutile above anatase, and hcp Co above bcc.", "In our tests on five chlorides and bromides, the gap in r²SCAN with a U was up to 1.5 eV too narrow.", "r²SCAN+U can choose the wrong magnetic order, or give one to a crystal that really has none."], "caution": "The crystal's structure or ground state is in some doubt; see the notes after the results.", "values": {"refractive_index_at_long_wavelengths": 1.68, "electronic_permittivity": 2.83, "refractive_index_at_589_nm": 1.71, "refractive_index_at_589_nm_by_polarisation": {"along a": 1.7, "along b": 1.71, "along c": 1.71}, "birefringence_at_long_wavelengths": 0.009, "birefringence_at_589_nm": 0.01, "abbe_number": 44, "onset_of_direct_absorption_at_1_per_μm_eV": 5.88, "onset_above_band_gap_eV": 0.69, "onset_of_direct_absorption_at_10_per_μm_eV": 6.69, "direct_absorption_at_589_nm_per_μm": 0, "efficiency_of_an_ideal_solar_cell_0.5_μm_thick_by_direct_absorption_percent": 0.0}, "structure": {"cell": {"a": 6.918, "b": 11.899, "c": 3.845}, "sites": [["Na", "4g", 0.086, 0.319, 0], ["Mn", "2b", 0, 0, 0.5], ["Cl", "4g", 0.2405, 0.044, 0], ["Cl", "4h", 0.1223, 0.8018, 0.5]], "relaxed_in": "r²SCAN+U (U = 1.7 eV on Mn)", "starting_structure": "a measured one from the Crystallography Open Database"}, "ground_state": {"method": "r²SCAN+U", "program": "dft", "energy_above_hull_meV_per_atom": 8, "magnetic_order": "antiferromagnetic", "kind_of_order_is_decided_in_this_method": false}, "notes_on_the_results": {"notes": ["Every transition is moved up by 0.77 eV, which makes the least direct gap 5.22 eV, as in HSE06. The band gap in HSE06 is 5.19 eV, and without phonons nothing is absorbed between the two.", "The transition across r²SCAN+U's least direct gap, at the zone-boundary point k = (0.5, 0, 0), is forbidden or nearly so: its Kane energy 2|p|²/m is under 0.01 eV. The first transition at that point whose mean Kane energy is 1 eV or more lies 1.90 eV higher.", "Direct absorption that is under 1 per μm, but can still matter in a thick piece, begins at the least direct gap of 5.22 eV.", "Some polarisation reaches 1 per μm at 5.61 eV, and at 6.06 eV all of them do, a spread of 0.45 eV. By axis, it is first reached at 6.06 eV along a, 5.61 eV along b and 5.75 eV along c. In between, the strongest absorption falls back to 0.75 per μm, at 5.71 eV.", "Up to 12 eV, the mean ε₂, smoothed, has a peak of 4.2 at 10.7 eV.", "The remaining notes are on the crystal's structure and ground state.", "The crystal lies 8 meV per atom above another structure of this formula, one from Alexandria in space group Cmmm.", "The magnetic order is undecided, since the lowest states are too close to rank with confidence.", "The gap depends on the order: in r²SCAN+U and on the same k-points, another state, with a net moment of 5.0 μB per formula unit, has a gap that is 0.11 eV narrower."]}, "run_times": {"this_property": ["HSE06 single point with band energies (14 atoms, 20 k-points, bands at 9 k-points, spin-polarised): 37 s on 16 vCPUs (AMD EPYC).", "r²SCAN+U single point with independent-particle optics, 2 runs (14 atoms, 120 k-points, spin-polarised): 32 s (1 k-point for the optics, 41 empty bands) and 17 min (70 empty bands) on 16 vCPUs (AMD EPYC).", "Together these used 4.9 vCPU-hours."]}}